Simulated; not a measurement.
{"formula": "RbSnIO6", "space_group": "P6_322", "property": "second-order optical susceptibility", "method": {"name": "the symmetry of the structure as r²SCAN relaxed it, within 0.03 Å", "program": "dft", "known_error": "It is exact for that structure, but the relaxation can lose a weak distortion, and can't find one that the starting structure's symmetry forbids."}, "notes": ["It is zero at low frequency, since the point group allows only d₁₄ = −d₂₅, which Kleinman's symmetry forbids there. At higher frequencies d₁₄ needn't be zero.", "The values leave out spin–orbit coupling.", "The remaining notes are on the crystal's structure and ground state.", "The gap in r²SCAN is typically 20 to 30% too narrow, by our tests."], "values": {"powder_d_pm_per_V": 0.0, "largest_d_with_pump_and_harmonic_polarised_alike_pm_per_V": 0.0}, "structure": {"cell": {"a": 5.306, "c": 12.652}, "sites": [["Rb", "2a", 0, 0, 0], ["Sn", "2c", "1/3", "2/3", 0.25], ["I", "2d", "1/3", "2/3", 0.75], ["O", "12i", 0.0254, 0.3944, 0.8364]], "relaxed_in": "r²SCAN", "starting_structure": "a calculated one from the Materials Project"}, "ground_state": {"method": "r²SCAN", "program": "dft", "energy_above_hull_meV_per_atom": 38, "magnetic_order": "none"}}